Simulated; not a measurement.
{"formula": "Ta2O5", "space_group": "C2/c", "property": "point defect", "of": {"defect": "interstitial W"}, "method": {"name": "HSE06 supercell at one k-point, with the atoms relaxed from where r²SCAN left them after a search in PBEsol, and corrected for its size, with r²SCAN's changes of energy in a larger supercell of 168 atoms", "program": "VASP 6.6.1, with our DFT code for the band gap and the permittivities, and pydefect 0.10.1 for the correction", "known_error": "Twelve levels of V to Ni in five semiconductors, none an oxide or halide, lay 0.2 eV too near the valence band on average and up to 0.75; those tests had no larger supercell, no relaxation in the hybrid and no 4d or 5d guest. This method failed a later check on impurities of many sorts, though it would have passed without the cases in Ge. It missed 11 of 52 measured levels, and we allowed at most a fifth. With each missed one put at a band edge, it was off by 17% of the gap on average, and a guess of mid-gap by 24%. That leaves out 54 more, which it hadn't settled or hadn't been run for. Of the 33 in hosts other than Ge it missed 2, and was off by 9%, against that guess's 24%."}, "notes": ["Charges from +6 to 0 were calculated, in a supercell of 70 atoms whose images lie 9.7 Å apart. There, at one mean-value k-point, away from Γ, VASP relaxed 46 defect structures with PBEsol, and then, with r²SCAN, the best at each charge that the defect held. A relaxation stops, often at its first step in the second functional, once it is predicted to gain under 4 meV more in the first or 8 meV in the second, and that gain is counted. One that runs out of steps may have up to 50 meV left. The size correction (after Kumagai and Oba) uses a static permittivity of 20 to 47 by axis.", "Each charge's spin was chosen at a k-point that splits degenerate levels, and in PBEsol unless another came close there, so a higher one may be the true one. Only its likeliest places were calculated, so a lower one may have been missed. Only the nearest neighbours are listed, so longer bonds may be left out.", "Spin–orbit coupling is left out, though it is strong in the 5d shell of W, so any level or spin that involves that shell is less sure.", "The remaining notes are on the crystal's structure and ground state.", "In a wide-gap oxide of Ti, V, Nb, Ta, Mo or W, the gap in r²SCAN is typically 0 to 15% below the measured edge of absorption, by our tests."], "caution": "Some of these results are doubtful; see the notes after them.", "structure": {"cell": {"a": 12.82, "b": 4.867, "c": 5.534, "beta": 103.83}, "sites": [["Ta", "8f", 0.1403, 0.2463, 0.2653], ["O", "4e", 0, 0.1032, 0.25], ["O", "8f", 0.1103, 0.4452, 0.975], ["O", "8f", 0.2049, 0.0707, 0.6276]], "relaxed_in": "r²SCAN", "starting_structure": "a calculated one from the Open Quantum Materials Database"}, "values": {"host_band_gap_eV": 4.7, "stable_charges": [6, 5, 4, 2, 1, 0], "further_charges_may_be_stable": true, "transition_levels": [{"charges": "+6/+5", "above_valence_band_eV": 2.4, "below_conduction_band_eV": 2.3}, {"charges": "+5/+4", "above_valence_band_eV": 2.84, "below_conduction_band_eV": 1.86}, {"charges": "+4/+2", "above_valence_band_eV": 3.12, "below_conduction_band_eV": 1.58}, {"charges": "+2/+1", "above_valence_band_eV": 3.51, "below_conduction_band_eV": 1.19}, {"charges": "+1/0", "above_valence_band_eV": 3.7, "below_conduction_band_eV": 1.0}], "capture_of_a_carrier": {"charge_before": 5, "captures": "hole", "zero_phonon_line_eV": 2.4, "relaxation_energy_eV": 1.06, "mean_phonon_energy_meV": 78, "huang_rhys_factor": 13.6, "classical_barrier_to_nonradiative_capture_eV": 0.43, "emission_peak_if_radiative_eV": 1.34, "emission_width_at_300_K_eV": 0.71}}, "ground_state": {"method": "r²SCAN", "program": "our DFT code", "energy_above_hull_meV_per_atom": 0, "magnetic_order": "none"}, "notes_on_the_results": {"notes": ["VASP then relaxed the perfect cell and seven of the defect's structures in HSE06, on the same lattice. The perfect cell's atoms moved by up to 0.04 Å, which gained 0.08 eV, and the defect's structures were given the same moves beforehand. The valence-band top is the perfect cell's highest level, moved by r²SCAN's step from its k-point to the true top. The gap of 4.70 eV is HSE06's by our DFT code on r²SCAN's structure, plus the 0.01 eV by which relaxing widened it at the cell's k-point. These values leave out spin–orbit coupling, which narrows the ground state's gap by 0.04 eV.", "With r²SCAN, VASP also relaxed the states that are stable or nearly so in a larger supercell, of 168 atoms whose images lie 12.8 Å apart, and corrected them likewise. That changed their energies by +0.48 eV at +6, +0.39 eV at +5, +0.31 eV at +4, +0.17 eV at +3, +0.10 eV at +2, +0.06 eV at +1 and +0.06 eV at 0. HSE06 wasn't run in that cell, and its energies at those charges are given the same changes. A still larger cell might move a level by up to as much again, either way.", "As the Fermi level rises through the gap, the defect's charge goes from +6 to +5, then +4, then +2, then +1, then 0. (+6/+5) lies 2.40 eV above the valence-band top and 2.30 eV below the conduction-band bottom. (+5/+4) lies 2.84 eV above the valence-band top and 1.86 eV below the conduction-band bottom. (+4/+2) lies 3.12 eV above the valence-band top and 1.58 eV below the conduction-band bottom. It takes more than one electron at once, but there the charge +3 lies 0.00 eV higher, so near that a negative U isn't shown. (+2/+1) lies 3.51 eV above the valence-band top and 1.19 eV below the conduction-band bottom. (+1/0) lies 3.70 eV above the valence-band top and 1.00 eV below the conduction-band bottom. No negative state was found to be stable in the gap.", "Counting from the valence-band top, the study from r²SCAN's energies, in HSE06's gap of 4.69 eV on r²SCAN's structure, has (+6/+5) at 2.59 eV; (+5/+4) at 2.86 eV; (+4/+2) at 3.12 eV; (+2/+1) at 3.45 eV; (+1/0) at 3.66 eV.", "At a charge of +4, it has 6 O at 1.84 to 2.11 Å. At a charge of +5, with one unpaired electron and 79% of the atoms' spin on one W, it has 6 O at 1.82 to 2.07 Å. At a charge of +2, it has 6 O at 1.98 to 2.14 Å. At a charge of +6, it has 6 O at 1.81 to 2.08 Å. At a charge of +1, with one unpaired electron and 73% of the atoms' spin on one W, it has 6 O at 2.03 to 2.13 Å.", "The defect's own relaxation in HSE06 gained 0.08 eV at +6, 0.06 eV at +5, 0.04 eV at +4, 0.04 eV at +3, 0.03 eV at +2, 0.02 eV at +1 and 0.03 eV at 0.", "At a charge of +5 the defect can capture a hole from the valence-band top, which frees 2.40 eV. The atoms then move, by 2.4 amu^½ Å in mass-weighted distance, and give 1.06 eV to phonons, so the emission peaks at 1.34 eV. Of that relaxation, 0.40 eV is the correction for the cell's size, mostly for the ions' polarisation beyond it. The motion and its forces are only those within the cell. By the forces that set off that motion, the phonons' mean energy is 78 meV, and so the Huang–Rhys factor is 14. That makes the band 0.67 eV wide at half its height in the cold, and 0.71 eV at 300 K. The two states' parabolas cross 0.43 eV up, which is the classical barrier to capture without light. Any error in HSE06's gap passes into these energies. Stiff modes rule the phonons' mean energy, so the Huang–Rhys factor is a lower bound. This isn't the light of a transition within W's own d or f shells, which wasn't calculated. In our one test, HSE06 put the emission of C in GaN 0.6 eV too low.", "Where W has a partly filled d or f shell, its levels are less sure, since its starting structures and spins come from semilocal functionals, and a hybrid too can misplace such a shell. No run was made at a negative charge, since the search stops where PBEsol shows no level of the defect's own for more electrons, so such a state isn't ruled out. At a charge of +6 the correction for the cell's size is 3.0 eV. It takes the charge as a point, and hasn't been tested here at so high a charge, so what rests on that state is less sure than usual.", "The charge +1 is stable by only 0.10 eV, which is within this method's error, so it may not be stable at all. In such a compound of Ta, HSE06's gap may be too wide as well as too narrow, and the levels' depths err with it.", "The functionals r²SCAN and HSE06 agree that this defect can turn positive (a donor level), and that it is stable at a charge of +6, +5, +4, +2, +1 and 0. A level counts here however deep it is, and needn't dope the crystal. Further charges may be stable in each. Of the levels that can be compared, (+6/+5) differs most: r²SCAN and HSE06 put it 55% and 51% of the way up their gaps, and differ by 4% of the gap. These results aren't independent: the hybrid starts from r²SCAN's structures and spins and tries no other charge, and r²SCAN takes HSE06's band edges. The defect wasn't calculated in DD-RSH-CAM.", "Across a series of dopants between the atoms in this crystal, r²SCAN, HSE06 and DD-RSH-CAM mostly agree on the trend of the levels that all three give as values. Among 7 dopants, 13 pairs of those levels have the same charges and lie at least 5% of the gap apart in some functional, and all three put 11 of these pairs in the same order. That leaves out any level that one of them doesn't settle, on which they may agree less. On whether a dopant can turn positive, negative, both or neither anywhere in the gap, they agree for 6 of the 6 whose stable charges all three give."]}, "run_times": {"this_property": ["Our DFT code, r²SCAN single point (14 atoms, 60 k-points): 4 s on 4 vCPUs (AMD EPYC).", "Our DFT code, HSE06 single point with band energies (14 atoms, 36 k-points, bands at 7 k-points): 61 s on 16 vCPUs (AMD EPYC).", "Our DFT code, r²SCAN single point with band energies (14 atoms, 120 k-points, bands at 4 k-points): 8 s on 4 vCPUs (AMD EPYC).", "Our DFT code, r²SCAN DFPT Γ-point phonons, permittivity and Born charges with their ground state (14 atoms, 60 k-points, further k-points of its own for the field's response): 23 s on 16 vCPUs (AMD EPYC).", "pydefect, finite-size charge corrections, 56 runs: 2 to 4 s each on 4 vCPUs, summing to 2.2 min.", "Its runs, timed or not, include those on the perfect crystal, and the semilocal search for the defect's structures."]}}